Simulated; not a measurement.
{"formula": "BaIn2CrF8", "space_group": "P-1", "property": "vacancy", "of": {"defect": "F vacancy", "charge": 0}, "method": {"name": "r²SCAN+U (U = 1 eV on Cr) supercell, relaxed in a fixed cell", "program": "dft", "known_error": ""}, "notes": ["Only the neutral defect was calculated, though in a crystal with a gap a charged one may cost less.", "An element's sites are numbered in the order in which the structure lists them.", "The remaining notes are on the crystal's structure and ground state.", "In our tests on five chlorides and bromides, the gap in r²SCAN with a U was up to 1.5 eV too narrow. We have tested no fluoride, whose gap may be several eV too narrow.", "r²SCAN+U can choose the wrong magnetic order, or give one to a crystal that really has none."], "caution": "The crystal's structure or ground state is in some doubt; see the notes after the results.", "structure": {"cell": {"a": 6.334, "b": 4.317, "c": 7.589, "alpha": 80.39, "beta": 77.21, "gamma": 74.98}, "sites": [["Ba", "1a", 0, 0, 0], ["In", "2i", 0.4315, 0.4305, 0.6804], ["Cr", "1b", 0, 0, 0.5], ["F", "2i", 0.0678, 0.6041, 0.6665], ["F", "2i", 0.2221, 0.836, 0.2864], ["F", "2i", 0.3468, -0.0366, 0.7217], ["F", "2i", 0.2861, 0.4117, 0.9516]], "relaxed_in": "r²SCAN+U (U = 1 eV on Cr)", "starting_structure": "a calculated one from the Alexandria database"}, "values": {"formation_energy_with_its_atom_put_in_its_element_eV": null, "element_as": null, "change_of_net_moment_muB": null}, "ground_state": {"method": "r²SCAN+U", "program": "dft", "energy_above_hull_meV_per_atom": 82, "magnetic_order": "ferromagnetic", "kind_of_order_is_decided_in_this_method": false}, "notes_on_the_results": {"notes": ["Its energy isn't settled. Of the 39 atoms over 5.1 Å away, it moves 3 by more than the 0.5 Å that is allowed. The largest such move is F's 0.76 Å, so the supercell may be too small for it, or the crystal unstable. In a supercell of 72 atoms that repeats every 10.5 Å, the calculation gave 4.83 eV for the vacancy on F2, against F₂'s fitted energy. The vacancy is set against the supercell relaxed without it, which lies 0.07 eV under the undistorted crystal. The cell's net moment changed by −1.00 μB. A lone vacancy's energy in this crystal may be very different, so nothing here counts as a value. A learned potential (PET-OMat) gave DFT its first guess.", "The remaining notes are on the crystal's structure and ground state.", "The crystal's relaxation moved far from the starting structure.", "The magnetic order is undecided, since the lowest states are too close to rank with confidence.", "The gap depends on the order: in r²SCAN+U and on the same k-points, another state, with opposed spins and no net moment, has a gap that is 0.05 eV wider."]}, "run_times": {"this_property": ["The learned potential PET-OMat, relaxations of a supercell with a vacancy (71 atoms, 4 defect positions): 2.8 min on 16 vCPUs (AMD EPYC).", "r²SCAN+U relaxation in a fixed cell, 23 runs (8 k-points, spin-polarised): from 69 s (71 atoms, 7 steps) to 5.0 min (71 atoms, 22 steps) on 16 vCPUs, summing to 68 min.", "r²SCAN+U single point (12 atoms, 48 k-points, spin-polarised): 11 s on 4 vCPUs (Intel Xeon).", "r²SCAN+U single point, 3 runs (spin-polarised): from 13 s (12 atoms, 108 k-points) to 1.8 min (71 atoms, 18 k-points) on 16 vCPUs (AMD EPYC), summing to 3.4 min.", "Together these used 20 vCPU-hours.", "Its runs, timed or not, include those on the perfect crystal, but not any shared ones behind its element's energy."]}}